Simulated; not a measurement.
{"formula": "BaCu2TiS4", "space_group": "I222", "property": "band gap under pressure", "method": {"name": "r²SCAN, from cells of slightly less and more volume with the shape and atoms relaxed, at 0 K", "program": "dft", "known_error": "In our tests of r²SCAN on nine mostly stiff crystals without moments, the gap's dE/d ln V was on average 1.0 eV from the measured one and its dE/dP 7 meV per GPa, though a soft crystal's error per GPa can be many times that."}, "notes": ["The remaining notes are on the crystal's structure and ground state.", "r²SCAN puts Cu's and Ag's filled d levels too high, so such a compound's gap is typically 0.6 to 1.1 eV too narrow, and can close."], "caution": "Some of these results are doubtful; see the notes after them.", "structure": {"cell": {"a": 6.009, "b": 7.464, "c": 8.24}, "sites": [["Ba", "2a", 0, 0, 0], ["Cu", "4j", 0, 0.5, 0.1506], ["Ti", "2c", 0, 0, 0.5], ["S", "8k", 0.2117, 0.1751, 0.667]], "relaxed_in": "r²SCAN", "starting_structure": "a calculated one from the Alexandria database"}, "values": {"gap_slope_with_pressure_meV_per_GPa": -69.0, "gap_slope_with_log_volume_eV": 2.33, "least_direct_gap_slope_with_log_volume_eV": 2.33, "hydrostatic_bulk_modulus_GPa": 33.8}, "ground_state": {"method": "r²SCAN", "program": "dft", "energy_above_hull_meV_per_atom": 90, "band_gap_eV": 0.87, "magnetic_order": "none"}, "notes_on_the_results": {"notes": ["With 2% less and more volume (steps of 0.02 in ln V), and the shape and atoms relaxed, the pressure changes by +0.70 and −0.65 GPa, which is a bulk modulus of 33.8 GPa. Each 1% of volume changes a by 0.14%, b by 0.54% and c by 0.32%.", "The r²SCAN gap changes by −48 meV when squeezed and by +45 meV when stretched, so dE/d ln V is 2.33 eV and dE/dP is −69.0 meV per GPa.", "The gap stays direct, so the least direct gap has nearly the same slope.", "A small strain leads to a lower energy, so the structure may be unstable, and these results are for it with its symmetry kept.", "The remaining notes are on the crystal's structure and ground state.", "The crystal lies 90 meV per atom above another structure of this formula, one from our own calculations in space group Ama2."]}, "run_times": {"this_property": ["r²SCAN relaxation in a fixed cell, 6 runs (8 atoms, 6×6×6 k-mesh): from 8 s (1 step) to 18 s (4 steps) on 16 vCPUs (AMD EPYC), summing to 73 s.", "r²SCAN single point with band energies, 3 runs (8 atoms, bands at 37 k-points): from 15 s to 17 s (both of those: 5×5×5 k-mesh) on 4 vCPUs (AMD EPYC), summing to 48 s.", "Together these used 23 vCPU-minutes."]}}